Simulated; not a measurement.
{"formula": "TlCaYCl6", "space_group": "P-31c", "property": "relaxed structure and formation energy", "method": {"name": "r²SCAN+rVV10", "program": "our DFT code"}, "notes": ["A learned potential took the relaxation's first steps, and DFT finished it. No distortion of lower symmetry was looked for, except any that an order of spins or orbitals brings, so the crystal may be unstable against one.", "The values with spin–orbit coupling rest on a further run, with no atom moved. All the others leave it out. In our tests on six compounds, our DFT code and VASP differed by 0.01 eV per atom on average in the coupling's effect on the formation energy.", "The hull is built from a list of measured and predicted phases of these elements, in the same method. Most of those were relaxed by a learned potential and then loosely by DFT, which in a few left the potential's cell as it was.", "In our tests the cohesive energies of 22 transition metals missed by 0.4 eV per atom on average, and a compound carries its elements' errors in proportion.", "Without spin–orbit coupling, which lowers free atoms of Tl, Pb, Bi and Po, the cohesive energy is too high.", "Our list of phases has no other structure of this formula, so none was compared.", "The gap of a halide in r²SCAN+rVV10 is typically 25 to 35% too narrow, by our tests.", "With spin–orbit coupling a gap in r²SCAN+rVV10 is usually too narrow, so it needn't be nearer the real one than the gap without."], "structure": {"cell": {"a": 7.049, "c": 13.016}, "sites": [["Tl", "2b", 0, 0, 0], ["Ca", "2c", "1/3", "2/3", 0.25], ["Y", "2d", "2/3", "1/3", 0.25], ["Cl", "12i", 0.0091, 0.3795, 0.6339]], "relaxed_in": "r²SCAN+rVV10", "before_relaxation": {"source": "a calculated one from the Alexandria database", "space_group": "P-31c", "cell": {"a": 7.125, "c": 13.811}, "sites": [["Tl", "2b", 0, 0, 0], ["Ca", "2c", "1/3", "2/3", 0.25], ["Y", "2d", "2/3", "1/3", 0.25], ["Cl", "12i", 0.0102, 0.3775, 0.6405]]}}, "values": {"formation_energy_eV_per_atom": -2.4, "energy_above_hull_meV_per_atom": 33, "cohesive_energy_eV_per_atom": 4.26, "band_gap_eV": 4.61, "gap_is_direct": false, "least_direct_gap_eV": 4.82, "density_g_per_cm3": 3.24, "volume_Å3_per_atom": 31.12, "magnetic_order": "none", "formation_energy_with_spin_orbit_eV_per_atom": -2.379, "band_gap_with_spin_orbit_eV": 4.4, "least_direct_gap_with_spin_orbit_eV": 4.41, "dimensions_of_bonding": 3, "is_polar": false, "nearest_neighbours_Å": {"Y–Cl": 2.64, "Ca–Cl": 2.73, "Tl–Cl": 3.17}, "neighbours": {"Tl": "6 Cl at 3.17 Å [TlCl₆ octahedron]", "Ca": "6 Cl at 2.73 Å [CaCl₆ octahedron, angles 80 to 97°]", "Y": "6 Cl at 2.64 Å [YCl₆ octahedron, angles 83 to 97°]", "Cl": "1 Y at 2.64 Å, 1 Ca at 2.73 Å and 1 Tl at 3.17 Å"}, "lowest_mixture_of_other_formulas": [{"formula": "TlY2Cl7", "space_group": "P2_1/c", "share_of_atoms": 0.37, "formation_energy_eV_per_atom": -2.433, "structure_is_by_analogy": true}, {"formula": "CaCl2", "space_group": "Pbca", "share_of_atoms": 0.333, "formation_energy_eV_per_atom": -2.808, "structure_is_by_analogy": true}, {"formula": "Tl2YCl5", "space_group": "Pnma", "share_of_atoms": 0.296, "formation_energy_eV_per_atom": -2.012, "structure_is_from": "Alexandria"}], "energy_above_that_mixture_meV_per_atom": 33}, "notes_on_the_results": {"notes": ["Through its 6 Cl, Tl shares corners with 6 Ca and 6 Y. Through its 6 Cl, Ca shares edges with 3 Y, and corners with 6 Tl. Through its 6 Cl, Y shares edges with 3 Ca, and corners with 6 Tl.", "The formation energy is relative to hcp Tl, fcc Ca, hcp Y (ferromagnetic in r²SCAN+rVV10, unlike the real metal; the moments lower that metal by about 40 meV per Y atom) and Cl₂ molecules.", "The CaCl₂ in the mixture lies 10 meV per atom below a measured form, which is in space group Pnnm (COD 1011280).", "No moments survive from a start with parallel spins.", "The band gap is indirect, from Γ to M. The least direct gap lies at Γ."], "on_the_method": {"known_error": "On compounds with a large volume per atom in our tests, it missed measured formation enthalpies by 0.06 eV per atom and volumes by 1.7% on average. Its competing phases and elements may have used any of our builds. Put on one zero, their energies agreed within 0.13 meV per atom in nine of ten, but about one magnetic run in fifty ended in another state."}}, "run_times": {"relaxation_and_ground_state": ["The learned potential PET-MAD, first guess at the structure, which DFT may not use (18 atoms): 15 s on 4 vCPUs (AMD EPYC).", "Our DFT code, r²SCAN+rVV10 single point (18 atoms, 32 k-points, spin-polarised): 6 s on 16 vCPUs (AMD EPYC).", "Our DFT code, r²SCAN+rVV10 single point (18 atoms, 12 k-points): 12 s on 4 vCPUs (Intel Xeon).", "Our DFT code, r²SCAN+rVV10 relaxation, 2 runs (18 atoms): 7 s (75 k-points, 2 steps) and 15 s (32 k-points, 7 steps) on 16 vCPUs (AMD EPYC).", "Our DFT code, r²SCAN+rVV10 single point with band energies, 2 runs (18 atoms, 32 k-points): 6 s (bands at 9 k-points) and 9 s (bands at 25 k-points) on 16 vCPUs (AMD EPYC).", "Our DFT code, r²SCAN+rVV10+SOC single point with band energies, 2 runs (18 atoms, 12 k-points): 9 s (bands at 9 k-points) and 21 s (with a search for the band edges over many further k-points) on 16 vCPUs (AMD EPYC).", "Together these used 21 vCPU-minutes."]}}